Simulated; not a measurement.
{"formula": "Ca3MnI8", "space_group": "R-3m", "property": "band gap", "method": {"name": "HSE06, without phonons or spin–orbit coupling, but for the values that name the coupling", "program": "dft", "known_error": "We have no test on such magnets, and in our tests on 44 magnetic insulators of 3d metals HSE06 missed the measured gap by 0.7 eV on average."}, "notes": ["Whether the gap is direct is judged in the zone of the magnetic cell, which is twice as large as the crystal's primitive cell and folds its bands.", "Excitations within a partly filled d shell can absorb light far below this gap.", "That is with the moments along c, and is only an estimate, since a magnet's band edges may be other states in the two methods.", "The remaining notes are on the crystal's structure and ground state.", "r²SCAN+U+rVV10 can choose the wrong magnetic order, or give one to a crystal that really has none."], "caution": "The crystal's structure or ground state is in some doubt; see the notes after the results.", "structure": {"cell": {"a": 8.782, "c": 20.956}, "sites": [["Ca", "9d", 0.5, 0, 0.5], ["Mn", "3b", 0, 0, 0.5], ["I", "6c", 0, 0, 0.252], ["I", "18h", 0.1581, 0.8419, 0.5824]], "relaxed_in": "r²SCAN+U+rVV10 (U = 1.7 eV on Mn)", "starting_structure": "a calculated one from the Alexandria database"}, "values": {"band_gap_eV": 3.91, "gap_type": "direct", "least_direct_gap_eV": 3.91, "band_gap_with_spin_orbit_eV": 3.75, "sizes_of_the_largest_moments_within_atomic_spheres_μB": {"Mn": 4.66}}, "ground_state": {"method": "r²SCAN+U+rVV10", "program": "dft", "energy_above_hull_meV_per_atom": 12, "band_gap_eV": 3.3, "band_gap_with_spin_orbit_eV": 3.14, "magnetic_order": "antiferromagnetic"}, "notes_on_the_results": {"notes": ["The gap with spin–orbit coupling is HSE06's, less the 0.16 eV that the coupling takes from the gap in r²SCAN+U+rVV10 on this structure.", "The remaining notes are on the crystal's structure and ground state.", "The crystal's relaxation began in space group C2/m with 12 atoms in the primitive cell, and ended within 0.03 Å of the higher symmetry of space group R-3m.", "The spins lie 8.6 Å or more apart and hardly couple, so they would be paramagnetic at all but the lowest temperatures.", "The ground state's band edges weren't searched for again with spin–orbit coupling, so its gap with that may be too wide."]}, "run_times": {"this_property": ["HSE06 single point with band energies (24 atoms, 8 k-points, bands at 5 k-points, spin-polarised): 4.2 min on 32 vCPUs (Intel Xeon)."]}}